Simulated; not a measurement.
{"formula": "Y4CAsSe2", "space_group": "P2/m", "property": "relaxed structure and formation energy", "method": {"name": "r²SCAN", "program": "dft", "known_error": "On compounds other than oxides and halides in our tests, it missed measured formation enthalpies by 0.06 eV per atom and volumes by 1.6% on average. Its competing phases and elements may have used any of our builds. Put on one zero, their energies agreed within 0.13 meV per atom in nine of ten, but about one magnetic run in fifty ended in another state."}, "notes": ["A learned potential took the relaxation's first steps, and DFT finished it. No distortion of lower symmetry was looked for, except any that an order of spins or orbitals brings, so the crystal may be unstable against one.", "The hull is built from a list of measured and predicted phases of these elements, in the same method. Most of those were relaxed by a learned potential and then loosely by DFT, which in a few left the potential's cell as it was.", "In our tests the cohesive energies of 22 transition metals missed by 0.4 eV per atom on average, and a compound carries its elements' errors in proportion.", "The states at the Fermi level are averaged over about 0.1 eV.", "A label such as Y1 counts that element's sites, in the structure's order.", "Our list of phases has no other structure of this formula, so none was compared."], "structure": {"cell": {"a": 6.895, "b": 3.927, "c": 6.984, "beta": 108.87}, "sites": [["Y", "2m", 0.2331, 0, 0.7786], ["Y", "2n", 0.2184, 0.5, 0.2132], ["C", "1a", 0, 0, 0], ["As", "1e", 0.5, 0.5, 0], ["Se", "1f", 0, 0.5, 0.5], ["Se", "1g", 0.5, 0, 0.5]], "relaxed_in": "r²SCAN", "before_relaxation": {"source": "a calculated one from the Alexandria database", "space_group": "P2/m", "cell": {"a": 6.917, "b": 3.935, "c": 7.007, "beta": 108.83}, "sites": [["Y", "2m", 0.2325, 0, 0.7784], ["Y", "2n", 0.2179, 0.5, 0.2128], ["C", "1a", 0, 0, 0], ["As", "1e", 0.5, 0.5, 0], ["Se", "1f", 0, 0.5, 0.5], ["Se", "1g", 0.5, 0, 0.5]]}}, "values": {"formation_energy_eV_per_atom": -1.666, "energy_above_hull_meV_per_atom": 37, "cohesive_energy_eV_per_atom": 5.67, "band_gap_eV": 0.0, "states_at_fermi_level_per_eV_per_atom": 0.24, "unenhanced_sommerfeld_coefficient_mJ_per_K2_per_mol_of_atoms": 0.56, "density_g_per_cm3": 5.57, "volume_Å3_per_atom": 22.37, "magnetic_order": "none", "dimensions_of_bonding": 3, "is_polar": false, "nearest_neighbours_Å": {"Y–C": 2.57, "Y–As": 2.79, "Y–Se": 2.86}, "neighbours": {"Y1": "1 C at 2.57 Å, 2 As at 2.79 Å, 3 Se (2 at 2.86 and 1 at 3.08 Å) and 4 Y (2 at 3.64 and 2 at 3.70 Å) [YCAs₂Se₃ octahedron, angles 84 to 95°]", "Y2": "2 C at 2.62 Å, 1 As at 2.80 Å, 3 Se (1 at 2.87 and 2 at 3.02 Å) and 5 Y (1 at 3.48, 2 at 3.64 and 2 at 3.70 Å) [YC₂AsSe₃ octahedron, angles 81 to 97°]", "C": "6 Y (2 at 2.57 and 4 at 2.62 Å)", "As": "6 Y (4 at 2.79 and 2 at 2.80 Å)", "Se1": "6 Y (4 at 2.86 and 2 at 2.87 Å)", "Se2": "6 Y (4 at 3.02 and 2 at 3.08 Å)"}, "lowest_mixture_of_other_formulas": [{"formula": "Y3As2Se", "space_group": "Immm", "share_of_atoms": 0.375, "formation_energy_eV_per_atom": -1.952, "structure_is_from": "OQMD"}, {"formula": "Y3CSe2", "space_group": "Fddd", "share_of_atoms": 0.375, "formation_energy_eV_per_atom": -1.649, "structure_is_by_analogy": true}, {"formula": "Y2CSe", "space_group": "R-3m", "share_of_atoms": 0.25, "formation_energy_eV_per_atom": -1.41, "structure_is_from": "Alexandria"}], "energy_above_that_mixture_meV_per_atom": 37}, "notes_on_the_results": {"notes": ["Through its 1 C, 2 As and 3 Se, Y1 shares edges with 12 Y, and corners with 6 Y (Y–C/As/Se–Y 180°). Through its 2 C, 1 As and 3 Se, Y2 shares edges with 12 Y, and corners with 6 Y (Y–C/As/Se–Y 180°).", "The formation energy is relative to hcp Y (ferromagnetic in r²SCAN, unlike the real metal; the moments lower that metal by about 40 meV per Y atom), graphite, black As (not its usual form) and trigonal Se.", "No lower state came from starting with parallel spins."]}, "run_times": {"relaxation_and_ground_state": ["The learned potential PET-MAD, first guess at the structure, which DFT may not use (8 atoms): 10 s on 4 vCPUs (AMD EPYC).", "r²SCAN single point, 4 runs (8 atoms): from 13 s (54 k-points, spin-polarised) to 26 s (200 k-points, spin-polarised, light settings) on 4 vCPUs (AMD EPYC), summing to 76 s.", "r²SCAN single point (8 atoms, 490 k-points): 10 s on 16 vCPUs (AMD EPYC).", "r²SCAN relaxation (8 atoms, 240 k-points, 5 steps): 13 s on 16 vCPUs (AMD EPYC).", "r²SCAN single point with band energies (8 atoms, 250 k-points, bands at 354 k-points): 13 s on 16 vCPUs (AMD EPYC).", "Together these used 15 vCPU-minutes."]}}